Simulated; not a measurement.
{"formula": "TlCaTeBr", "space_group": "R3m", "property": "Bader charges", "method": {"name": "r²SCAN+rVV10, with Bader's analysis of the density", "program": "our DFT code", "known_error": "In our tests on over 100 crystals, our DFT code's and VASP's mean charges of an element differed by 0.01 e in the median, and by about 0.3 e at most, in perchlorates, where our DFT code's match a calculation with all the electrons."}, "notes": ["A Bader charge is not an oxidation state: in a salt it's usually smaller, and in an alloy it also counts how the atoms share the space.", "Our own script averages the atoms' charges, and gives any maximum of the density on a bond between two like atoms of a non-metal or metalloid to those atoms.", "The values leave out spin–orbit coupling.", "The remaining notes are on the crystal's structure and ground state.", "Without spin–orbit coupling, the gap in r²SCAN+rVV10 of a halide of Tl or Pb is typically about 10% too narrow.", "With spin–orbit coupling a gap in r²SCAN+rVV10 is usually too narrow, so it needn't be nearer the real one than the gap without."], "values": {"mean_charges_e": {"Tl": 0.47, "Ca": 1.51, "Te": -1.15, "Br": -0.82}, "mean_basin_volumes_Å3": {"Tl": 36.2, "Ca": 14.6, "Te": 44.5, "Br": 41.7}}, "structure": {"cell": {"a": 4.41, "c": 24.465}, "sites": [["Tl", "3a", 0, 0, 0], ["Ca", "3a", 0, 0, 0.1792], ["Te", "3a", 0, 0, 0.5858], ["Br", "3a", 0, 0, 0.7817]], "relaxed_in": "r²SCAN+rVV10", "starting_structure": "a calculated one from the Alexandria database"}, "ground_state": {"method": "r²SCAN+rVV10", "program": "our DFT code", "energy_above_hull_meV_per_atom": 35, "magnetic_order": "none"}, "run_times": {"this_property": ["Our DFT code, r²SCAN+rVV10 single point with Bader charges (4 atoms, 338 k-points): 12 s on 4 vCPUs (Intel Xeon)."]}}